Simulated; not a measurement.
{"formula": "Y4Au2O", "space_group": "P2_1/m", "property": "magnetic ground state among collinear orders", "method": {"name": "r²SCAN", "program": "dft", "known_error": "On metals with no moment on V to Ni or in an f shell in our tests, it told rightly whether a magnet has a net moment or is an antiferromagnet in 4 of 7, gave moments to 7 of 18 that have no magnetic order, and made weak magnets' moments several times too large. Its competing phases and elements may have used any of our builds. Put on one zero, their energies agreed within 0.13 meV per atom in nine of ten, but about one magnetic run in fifty ended in another state."}, "notes": ["The values with spin–orbit coupling rest on a further run, with no atom moved and the spins started along c. All the others leave it out.", "The polarisation is averaged over about 0.1 eV."], "caution": "Some of these results are doubtful; see the notes after them.", "structure": {"cell": {"a": 6.724, "b": 6.921, "c": 7.669, "beta": 106.1}, "sites": [["Y", "2e", 0.0672, 0.25, 0.3798], ["Y", "2e", 0.0923, 0.25, 0.9102], ["Y", "4f", 0.4938, 0.0084, 0.2491], ["Au", "2e", 0.7236, 0.25, 0.0467], ["Au", "2e", 0.7424, 0.25, 0.5686], ["O", "2e", 0.2671, 0.25, 0.1972]], "relaxed_in": "r²SCAN", "starting_structure": "a calculated one from the Alexandria database"}, "values": {"magnetic_order": "ferromagnetic", "kind_of_order_is_decided_in_this_method": false, "net_moment_μB_per_formula_unit": 0.24, "magnetisation_T": 0.016, "spin_polarisation_at_fermi_level_percent": 3, "with_spin_orbit": {"net_spin_moment_μB_per_formula_unit": 0.25}, "without_it_on_the_same_k_points": {"net_spin_moment_μB_per_formula_unit": 0.64}, "list_of_orders": [{"order": "parallel spins", "energy_meV_per_magnetic_atom": 0}, {"order": "no moments", "energy_meV_per_magnetic_atom": 3.3}]}, "ground_state": {"method": "r²SCAN", "program": "dft", "energy_above_hull_meV_per_atom": 60}, "notes_on_the_results": {"notes": ["By their coarse meshes of k-points, the list's energies can be several meV off.", "The magnetic order is undecided, since the lowest states are too close to rank with confidence. The values are for one of them. The moment lies between the atoms. DFT often gives a metal weak moments that the real one lacks, so this one's may not be real.", "This is the lowest state found from nine collinear starts. The list's distances and energies, per magnetic atom, are from rougher runs with fewer k-points, on the structure relaxed from parallel spins. With the two compared states relaxed and with the full k-points, the best other state lies 3.2 meV per magnetic atom higher. Most of the moment lies outside the spheres of the atoms that count as magnetic, so these energies aren't couplings between those atoms' spins. The atoms that count as magnetic here are 1/4 of the Y and all of the Au.", "Its states at the Fermi level have no value with spin–orbit coupling, since the ground state and the further runs with it and without it don't all have the same net moment, which may or may not be the coupling's doing."]}}